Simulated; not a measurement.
{"material": "amorphous Ti₇₅Bi₂₅ oxide", "nominal_atomic_percent": {"Bi": 8.7, "O": 65.22, "Ti": 26.09}, "how_its_cells_were_made": "The learned potential PET-MAD-S 1.6 cooled 6 melts of about 100 atoms (starting temperature 3200 to 3700 K) at 70 to 240 K/ps, with its pressure corrected to DFT's, to 45% of their starting temperature, and then to 300 K in a few ps. VASP, in r²SCAN+rVV10 without spin, then relaxed each glass's atoms and volume at 0 K. Springs kept the hot anions from pairing. So fast a quench leaves more disorder than a real glass has, and the composition may really crystallise or unmix.", "cell": "Number 3 of 6. One cell's values scatter about the glass's.", "atoms_in_the_cell": {"Bi": 8, "O": 64, "Ti": 26}, "structure": {"method": "A learned potential's quench, last relaxed in r²SCAN+rVV10 by our DFT code.", "cubic_cell_side_angstrom": 10.725, "positions_angstrom": {"Bi": [[7.76, 6.83, 4.86], [5.88, 10.41, 5.87], [10.55, 3.86, 4.06], [8.27, 2.85, 1.33], [5.84, 3.62, 4.23], [1.74, 2.53, 7.36], [6.1, 1.65, 9.44], [5.48, 0.43, 2.35]], "O": [[2.59, 8.69, 10.18], [3.63, 2.18, 3.04], [4.62, 4.76, 2.55], [6.45, 2.41, 2.57], [4.87, 7.38, 0.32], [0.43, 5.83, 8.23], [3.66, 8.16, 4.32], [7.13, 10.49, 4.01], [7.45, 0.87, 0.3], [10.45, 1.52, 8.44], [1.28, 8.23, 7.58], [7.55, 4.86, 4.16], [1.92, 0.07, 3.43], [6.63, 6.49, 9.02], [4.1, 7.08, 7.93], [10.09, 1.62, 0.77], [9.78, 10.24, 9.71], [7.15, 3.42, 10.18], [7.82, 0.98, 8.02], [9.22, 3.64, 6.06], [2.75, 4.72, 7.63], [5.79, 7.15, 3.16], [6.8, 3.56, 7.53], [3.19, 3.02, 5.58], [1.12, 8.61, 1.83], [9.36, 1.99, 3.38], [2.82, 6.05, 9.87], [0.97, 2.03, 4.39], [3.36, 3.51, 0.58], [9.04, 8.86, 7.34], [9.33, 9.09, 4.64], [3.49, 2.43, 8.68], [1.95, 0.16, 9.1], [6.01, 8.11, 5.9], [4.49, 5.75, 5.2], [2.4, 6.7, 6.12], [5.0, 4.64, 9.4], [6.77, 1.94, 5.48], [1.18, 3.65, 9.72], [1.1, 3.1, 2.16], [8.15, 6.1, 7.15], [4.57, 0.53, 10.68], [9.22, 4.35, 8.67], [0.82, 4.48, 5.94], [2.39, 4.96, 3.75], [7.36, 9.05, 9.53], [9.1, 0.81, 5.95], [9.3, 8.6, 1.14], [3.61, 9.69, 1.8], [0.97, 8.49, 4.37], [9.52, 4.75, 0.65], [3.76, 9.32, 6.85], [10.04, 10.51, 2.74], [2.54, 0.69, 6.37], [2.94, 7.04, 2.16], [7.5, 6.42, 1.08], [9.18, 6.93, 9.69], [10.09, 6.7, 5.8], [9.68, 6.83, 2.86], [4.46, 0.26, 4.46], [6.81, 9.33, 1.48], [0.35, 10.24, 6.73], [1.59, 0.65, 0.86], [0.54, 6.42, 0.31]], "Ti": [[2.48, 8.98, 3.14], [10.66, 8.46, 5.94], [9.49, 10.72, 7.75], [3.02, 10.39, 0.15], [0.6, 1.27, 2.47], [2.8, 1.33, 4.62], [4.21, 7.68, 6.07], [2.71, 4.87, 5.6], [9.9, 5.19, 6.96], [8.01, 2.34, 6.64], [4.11, 6.28, 3.39], [2.13, 7.31, 0.53], [0.24, 0.87, 10.09], [8.17, 9.82, 0.18], [7.3, 4.68, 8.8], [2.19, 6.55, 7.97], [8.87, 0.3, 4.19], [3.21, 3.95, 9.56], [10.3, 8.61, 2.91], [6.23, 7.61, 1.48], [4.82, 6.43, 9.49], [8.14, 7.62, 8.51], [2.93, 3.65, 2.31], [9.31, 6.63, 1.03], [10.65, 4.91, 9.88], [2.1, 9.95, 7.52]]}}, "density": {"method": "The volume that VASP's r²SCAN+rVV10 gave after the learned potential's quench.", "known_error": "It was 4% from the measured density (root mean square) in 45 oxide glasses and dense films.", "g_per_cm3": 5.3}, "thermal_conductivity": {"method": "Calculated by the harmonic theory of Allen and Feldman, in r²SCAN+rVV10 without spin, by our plane-wave PAW DFT code. That relaxed the cell's atoms again at its volume, to 0.003 eV/Å, and found its force constants by perturbation theory, at 500 eV and Γ. They were interpolated to 4×4×4 wavevectors, with the long-ranged forces of the Born charges. A mode's diffusivity sums its couplings to the others by the heat flux, and we gave that sum's delta function a Gaussian's standard deviation of 1.2 meV, which is four spacings of the lower half of the modes. The modes have Bose–Einstein statistics, and the structure is frozen at every temperature. Anharmonicity, the long free paths of sound waves, any electrons' heat and a film's interfaces are left out.", "known_error": "It usually reads low, and it failed its check on films. For about 55 bulk oxide glasses at room temperature, it gave a median 0.8 of the measured value, and 0.65 to 1.1 for eight in ten. About a quarter of those were measured as diffusivities, which we multiplied by our own heat capacities. For 19 oxide and nitride films the median was 0.8 too, but that range was 0.5 to 1.6, and it predicted the changes between one laboratory's films no better than assuming none. In–Zn and In–Ga–Zn oxides read 0.45 to 0.75, and no oxide of Hf or Zr could be checked. Other temperatures are nearly unchecked, and the cold values can be much lower still, as Si₃N₄'s was at 100 K.", "at_300_k_w_per_m_k": 0.956, "along_x_y_and_z_at_300_k_w_per_m_k": [0.902, 0.946, 1.02], "by_temperature_w_per_m_k": {"100 K": 0.416, "150 K": 0.619, "200 K": 0.77, "250 K": 0.879, "300 K": 0.956, "400 K": 1.05, "500 K": 1.11, "600 K": 1.14}}, "dielectric_response": {"method": "Perturbation theory in r²SCAN+rVV10 by our DFT code, on a shifted 2×2×2 mesh, with the ions' part from the harmonic modes at Γ. One soft mode can dominate that part in a cell.", "known_error": "These weren't themselves checked against measurements. In 356 oxide cells both constants were a median 2% above those of a method in VASP, whose static constant erred by about 25% against measured oxides. That one was 1.6 to 1.8 times too high for five of nine films with much La or Zr, and only 0.4 to 0.6 of the four highest measured constants, those of Nb₂O₅, SrTa₂O₆, LaLuO₃ and a bismuth borate.", "electronic_dielectric_constant": 5.6, "static_dielectric_constant": 38.3, "mean_born_charges_e": {"Bi": 4.69, "O": -2.72, "Ti": 5.25}}, "notes_on_the_results": {"remarks": ["1 of the 6 melts showed Bragg peaks at first, and ended amorphous only when cooled again, faster."]}, "run_times": ["r²SCAN+rVV10 relaxation, perturbation theory with a field and Allen–Feldman sums in our DFT code (98 atoms): 750 s on 16 vCPUs (AMD EPYC)."]}